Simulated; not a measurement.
{"molecule": "TiEt", "what": "The cross section and rate for the ionisation of ethyltitanium by electrons, with its polarisability, in the gas", "formula": "C2H5Ti", "ligands": {"Et": "ethyl"}, "about": "Each species is calculated as one molecule in vacuum, in its lowest form found. Molecules are chosen to fill series, and some have never been made.", "series": ["The ions of MEt, in the gas", "The ions of TiX, in the gas", "The ions of TiEtClₙ, in the gas"], "method": {"structure": "The lowest form found of the neutral, a quartet, from starts that the learned potential OrbMol-v2 proposed. It was relaxed in ωB97X-D3(BJ), in PySCF.", "cross_section": "The binary-encounter-Bethe (BEB) model of Kim and Rudd (Phys. Rev. A 50, 3954), a formula with no fitted constant, on the binding and kinetic energies of Hartree–Fock orbitals from PySCF 2.15.1. Those are in def2-TZVP. The level with the largest share (90%) of the orbital that ωB97X-D3(BJ)'s ion lacks is moved to ωB97M-V's vertical ionisation energy, as is any that lies above that, and the others keep Hartree–Fock's energies, which are often too deep. The rates depend strongly on those levels, so they're rougher than the peak. It's the total over all the ions that a collision gives, but leaves out excitation followed by autoionisation. Orbitals of like energies are listed together. Atoms beyond Ne have that basis uncontracted, and SBKJC core potentials, after Huo and Kim (Chem. Phys. Lett. 319, 576). Ionisation from those cores is left out.", "on_G₀W₀'s_levels": "The same sum, on ωB97X-D3(BJ)'s orbitals in that basis, with their binding energies from PySCF's G₀W₀ (density-fitted, by analytic continuation), and with no level moved. Each estimates a band of the photoelectron spectrum, without spin–orbit coupling, though beyond about 20 eV a real band often breaks up into satellites. Levels that DFT puts deeper than 40 eV only keep DFT's energies, and are marked so. A level's make-up is Löwdin's, in the free atoms' orbitals. Each spin has levels of its own, which only roughly stand for the ion's multiplets.", "dipole_and_polarisability": "ωB97M-V without its VV10 term, in PySCF, with all electrons in x2c-TZVPPall and diffuse functions. The polarisability is the electronic part alone, from the dipole in small static fields."}, "checks_against_measurements": ["On 1 measured peak cross section of a transition metal's compound, BEB on Hartree–Fock's levels is off by 0.30 Å² (2.0%), but that is too few to judge. BEB on G₀W₀'s levels is off by 9.7%.", "The rates, and the cross sections away from the peak, aren't checked.", "On 23 measured first photoelectron bands of transition metals' compounds (mostly closed shells), G₀W₀ is off by a mean of 0.25 eV (2.6%) and at most 0.7 eV, which passes the limit of 5% that was set beforehand. Their deeper levels aren't checked.", "On 16 measured polarisabilities (of hydrides, halides, three metallocenes and OsO4), ωB97M-V is off by a mean of 0.31 Å³ (3.6%), which passes the limit of 6% that was set beforehand, as do its trends. It had no case like this one, so this counts as unchecked."], "vertical_ionisation_energy_eV": {"ωB97M-V": 6.18, "PBE0-D3(BJ)": 6.35, "r²SCAN-D4": 6.48, "B2GP-PLYP-D3(BJ)": 6.22, "CCSD(T)": 6.29}, "Hartree–Fock_orbitals_[binding_eV,kinetic_eV,electrons]": [[6.2, 12.8, 1, "moved to the ionisation energy"], [8.8, 32.9, 1], [9.3, 32.3, 1], [10.6, 97.6, 2], [12.5, 28.0, 2], [13.0, 32.5, 2], [14.8, 25.2, 2], [15.4, 23.8, 2], [21.5, 33.2, 2], [26.5, 34.2, 2], [45.7, 64.8, 3], [50.2, 64.9, 3], [76.1, 36.6, 1], [79.9, 36.7, 1], [304.0, 435.9, 4]], "BEB_cross_section_Å²": {"8 eV": 0.654, "10 eV": 1.42, "12 eV": 2.29, "15 eV": 3.7, "20 eV": 6.04, "30 eV": 8.82, "50 eV": 10.6, "70 eV": 10.8, "100 eV": 10.2, "200 eV": 7.9, "500 eV": 4.6, "1000 eV": 2.78}, "its_peak": {"eV": 63, "Å²": 10.8}, "BEB_rate_coefficient_for_Maxwellian_electrons_m³_per_s": {"kT = 2 eV": {"value": 1.7e-15, "with_the_methods'_highest_and_lowest_ionisation_energies": [1.4e-15, 1.7e-15]}, "kT = 3 eV": {"value": 7.1e-15, "with_the_methods'_highest_and_lowest_ionisation_energies": [6.3e-15, 7.1e-15]}, "kT = 5 eV": {"value": 2.8e-14, "with_the_methods'_highest_and_lowest_ionisation_energies": [2.6e-14, 2.8e-14]}, "kT = 10 eV": {"value": 1e-13, "with_the_methods'_highest_and_lowest_ionisation_energies": [9.8e-14, 1e-13]}}, "on_G₀W₀'s_levels": {"G₀W₀_levels_[binding_eV,kinetic_eV,electrons,make-up]": [[6.4, 22.1, 1, "77% Ti 4s"], [7.1, 96.0, 2, "95% Ti 3d"], [8.3, 35.5, 1, "67% C 2p"], [8.5, 39.2, 1, "62% C 2p"], [11.9, 27.9, 2, "50% C 2p, 47% H 1s"], [12.2, 32.3, 2, "76% C 2p, 20% H 1s"], [13.9, 25.8, 2, "65% C 2p, 30% H 1s"], [14.5, 24.2, 2, "63% C 2p, 32% H 1s"], [19.2, 34.2, 2, "38% C 2s, 37% H 1s"], [23.1, 35.1, 2, "60% C 2s, 31% H 1s"], [40.5, 64.3, 3, "100% Ti 3p", "DFT's"], [42.8, 64.5, 3, "100% Ti 3p", "DFT's"], [65.8, 36.4, 1, "99% Ti 3s", "DFT's"], [67.9, 36.5, 1, "99% Ti 3s", "DFT's"], [278.3, 435.5, 4, "99% C 1s", "DFT's"]], "BEB_cross_section_Å²": {"8 eV": 0.513, "10 eV": 1.52, "12 eV": 2.48, "15 eV": 4.2, "20 eV": 6.81, "30 eV": 9.98, "50 eV": 12.1, "70 eV": 12.3, "100 eV": 11.7, "200 eV": 9.06, "500 eV": 5.27, "1000 eV": 3.19}, "its_peak": {"eV": 64, "Å²": 12.3}, "BEB_rate_coefficient_for_Maxwellian_electrons_m³_per_s": {"kT = 2 eV": 1.6e-15, "kT = 3 eV": 7.5e-15, "kT = 5 eV": 3.1e-14, "kT = 10 eV": 1.1e-13}, "agreement": "Its first level, at 6.39 eV, is 3% above ωB97M-V's vertical ionisation energy. Its peak is 14% above that on Hartree–Fock's levels, and its rate at kT = 3 eV is 6% above theirs."}, "in_ωB97M-V": {"dipole_moment_D": 1.82, "mean_polarisability_Å³": 18.9}, "atoms_in_ωB97X-D3(BJ)_Å": "Ti 0.000 0.000 0.000; C 0.874 0.778 -2.883; C 0.700 1.369 -1.476; H -0.070 0.380 -3.274; H 1.591 -0.050 -2.887; H 1.234 1.511 -3.614; H 0.000 2.220 -1.510; H 1.656 1.790 -1.125", "run_times": ["ωB97X-D3(BJ) relaxations of a neutral species, with its vibrations, and its single points in four functionals and with spin–orbit coupling, and its ions at that structure, its Hartree–Fock orbitals and its dipole in small fields, in PySCF (8 atoms): 1,190 s on 4 vCPUs (AMD EPYC).", "ωB97X-D3(BJ) single points of a neutral and its cation, with the neutral's Hartree–Fock orbitals and G0W0 levels, in PySCF (8 atoms): 79 s on 4 vCPUs (Intel Xeon)."]}